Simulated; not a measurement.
{"material": "amorphous SiO₂/largely crystalline HfO₂ with an oxide layer of 75% Eu and 25% Rb", "family": "dipole layers between amorphous silica and largely crystalline hafnia", "design": {"dopant": "Rb", "codopant": "Eu", "share": 75}, "added_cations_1e14_per_cm2": {"Eu": 5.44, "Rb": 1.81}, "method": "Learned potentials made this structure. NEP89 quenched the two films, and PET-MAD relaxed them, and then, with every mass set to 25 u, melted the middle of the stack at 5000 K, held it at 3200 K for 4.5 ps, cooled it to 1400 K in 9 ps and then to 100 K, and relaxed it. r²SCAN in VASP at 420 eV (PAW, Γ point, dipole correction) then relaxed it for up to 12 steps, towards 0.12 eV/Å. Atoms tagged 0 stayed where the potentials put them, and those tagged 2 moved as one body. A threshold shift is the vacuum step of a blank, which is the same stack with a layer of HfO₂, less this stack's. The learned potential is poor for open 4f shells, so it melted Y in place of Eu, and only the DFT relaxation tells the two apart. There Eu is trivalent, with its 4f electrons held in the core, so their levels are left out of the gap. Our DFT code has no PAW file of Eu, Gd or Yb with 4f in the core, so VASP calculated these cells. The undoped ones are our DFT code's.", "check_against_measurements": "This method missed its check: for six elements, differences between mean shifts were 0.32 V off, where 0.25 was allowed and predicting no change gives 0.44. That supports a large change's direction, and not its size. The other quantities are unchecked. No measured shift was compared for Eu. No measured shift was compared for Rb.", "limits": "There is no silicon channel, gate metal or fixed charge, and the layer was put at the interface by hand. The potentials have no explicit long-range electrostatics. PET-MAD's energies favour large dipoles more than r²SCAN's do, so it probably exaggerates differences between layers. The slab's free faces can set its gap. The melt's height is fixed by an assumed volume for each oxide, which the added thickness mostly repeats.", "note": "This is one small glass. Its step scatters from glass to glass by 0.6 to 1.2 V, depending on the layer, so only the mean of many is a prediction. A state's shares are of its weight inside VASP's PAW spheres, and another division would give other shares.", "zero_of_the_shifts": "The blank only adds HfO₂ to HfO₂, which should shift nothing, yet its vacuum step lies 0.26 ± 0.05 V from that of the stack with no layer, for an unknown cause. So the zero of these shifts is unsure by about that much, and those from the blank were mostly more negative than the measured ones.", "threshold_shift_of_all_cells_V": {"mean": -0.809, "standard_error": 0.083, "cells": 127, "mean_from_the_stack_with_no_layer": -0.547}, "r2SCAN": {"vacuum_step_hafnia_less_silica_eV": -0.591, "slab_gap_eV": 4.329, "highest_filled_state_shares": {"O": 0.94, "Si": 0.0, "Hf": 0.06, "Eu": 0.0, "Rb": 0.0}, "lowest_empty_state_shares": {"O": 0.29, "Si": 0.07, "Hf": 0.25, "Eu": 0.37, "Rb": 0.02}, "threshold_shift_V": -1.099, "largest_force_left_eV_per_angstrom": 0.342, "dopants": {"Eu": {"effective_coordination_number": 5.26, "oxygen_bond_angstrom": 2.29, "share_of_its_oxygens_on_Si": 0.38, "share_of_its_oxygens_on_Hf": 0.67}, "Rb": {"effective_coordination_number": 6.47, "oxygen_bond_angstrom": 2.903, "share_of_its_oxygens_on_Si": 0.67, "share_of_its_oxygens_on_Hf": 0.33}}, "Si_O_Si_bridges": 43, "oxygens_on_one_Si": 11, "O_O_bonds": 0}, "structure_from_the_learned_potentials": {"cell_angstrom": [10.5, 10.5, 29.0], "elements": "O O O O O O O O O Si O O Si Si O Si Si Si O O O O O O O Si O O O O O Si O O O O O O O O O O Si Si Si O Si O O O Si O O O Si Si O O Si Si Si O Si O Si Si O O Si O Si Si O Hf O O O O O O O Hf Hf O O O Hf Hf O Hf O O O Hf Hf O Hf O O O Hf O O O O O O Hf O O O O Hf O O Hf O Hf Hf O O O O Hf O Hf O O O O O Hf O Hf Hf O Hf Hf O Hf O Hf O O O O O O Eu O Eu O Eu O Eu O O O Eu Eu Rb Rb", "tags": "100100010010101110101101110110001101111000110010000000101110111110110000222121121221112121122211111112121211212221111122122112111222221221222122111111111111111111", "positions_angstrom": [[1.704, 0.941, 10.494], [7.977, 2.748, 6.88], [0.426, 9.484, 7.462], [1.905, 0.032, 13.066], [2.584, 2.646, 5.752], [4.185, 0.449, 6.213], [9.515, 9.741, 5.275], [1.586, 5.496, 9.9], [2.039, 4.202, 7.778], [7.746, 1.691, 8.075], [1.372, 8.268, 14.342], [6.371, 1.012, 7.618], [2.738, 0.468, 9.314], [0.568, 9.525, 5.835], [5.068, 3.763, 13.239], [5.265, 5.035, 9.712], [1.55, 6.254, 11.362], [9.56, 9.828, 8.25], [6.434, 10.245, 10.075], [1.297, 8.131, 5.338], [8.646, 6.379, 10.01], [4.268, 0.899, 9.723], [8.597, 4.931, 5.638], [8.476, 8.278, 11.914], [7.637, 2.047, 9.695], [1.902, 1.336, 12.079], [0.085, 3.268, 6.25], [9.749, 8.311, 16.458], [5.542, 6.244, 10.754], [8.351, 9.051, 7.494], [9.152, 0.88, 8.08], [5.559, 10.349, 6.871], [9.866, 9.901, 13.575], [0.29, 7.262, 11.261], [2.138, 6.81, 7.514], [3.063, 9.404, 9.356], [9.61, 9.053, 9.69], [6.026, 1.8, 11.845], [1.478, 5.27, 12.651], [9.245, 4.48, 8.222], [2.243, 1.184, 7.904], [7.773, 6.522, 7.589], [9.359, 7.741, 10.655], [4.581, 7.303, 11.565], [9.147, 3.828, 6.714], [1.614, 5.299, 5.455], [4.786, 2.842, 11.91], [8.038, 7.598, 5.252], [1.598, 0.23, 5.502], [6.657, 4.666, 8.849], [1.607, 3.85, 6.26], [4.051, 5.562, 8.772], [10.165, 6.702, 6.618], [6.602, 9.758, 5.731], [7.036, 0.985, 10.847], [1.216, 6.734, 6.179], [0.697, 2.297, 12.47], [4.856, 7.067, 13.155], [4.826, 9.77, 9.66], [2.69, 1.112, 6.335], [8.596, 7.225, 16.823], [3.007, 6.925, 11.458], [8.442, 9.632, 12.849], [4.829, 8.774, 11.029], [0.885, 9.825, 14.18], [8.066, 5.465, 8.77], [4.74, 3.753, 10.563], [8.172, 0.438, 11.893], [8.619, 6.443, 6.216], [5.19, 9.317, 8.103], [2.451, 5.576, 8.526], [8.099, 9.102, 5.882], [5.639, 4.105, 21.93], [4.169, 7.606, 23.318], [2.874, 2.359, 23.693], [4.366, 7.033, 18.414], [5.316, 9.355, 23.743], [7.132, 5.993, 20.066], [1.56, 2.385, 20.134], [8.169, 4.107, 21.74], [7.291, 2.339, 19.849], [6.756, 5.855, 22.221], [1.505, 2.359, 22.218], [4.481, 1.801, 19.307], [9.464, 9.201, 19.555], [4.271, 3.1, 16.72], [1.506, 9.357, 22.215], [4.195, 5.168, 17.41], [0.067, 2.355, 23.744], [2.93, 0.748, 19.643], [6.871, 9.184, 20.105], [2.874, 9.36, 23.69], [2.873, 5.862, 23.691], [4.169, 0.606, 23.32], [5.676, 8.755, 18.401], [2.87, 6.173, 15.896], [0.92, 4.237, 19.59], [6.38, 1.698, 15.933], [2.184, 4.241, 17.923], [0.1, 5.537, 15.545], [8.08, 0.268, 19.523], [2.919, 7.607, 21.733], [9.802, 3.573, 18.626], [5.314, 5.855, 23.743], [9.168, 6.043, 17.792], [8.124, 5.858, 23.697], [5.491, 4.338, 18.644], [5.802, 2.405, 18.001], [0.389, 4.108, 21.931], [6.484, 0.258, 18.188], [0.39, 7.608, 21.93], [0.068, 9.357, 23.743], [9.42, 7.607, 23.323], [2.08, 0.995, 17.824], [0.258, 2.87, 16.157], [1.15, 7.145, 15.952], [7.603, 7.919, 17.942], [2.185, 2.659, 16.624], [4.168, 4.105, 23.321], [8.169, 0.607, 21.738], [9.02, 0.568, 17.755], [8.125, 2.359, 23.698], [8.171, 7.606, 21.739], [9.377, 4.22, 16.629], [1.839, 6.0, 20.054], [6.756, 2.358, 22.223], [1.65, 9.474, 20.039], [7.53, 3.712, 17.379], [4.028, 9.47, 19.257], [2.919, 0.608, 21.734], [5.641, 0.608, 21.931], [9.422, 0.606, 23.322], [0.39, 0.607, 21.927], [1.504, 5.859, 22.217], [2.694, 7.785, 19.479], [5.316, 2.356, 23.748], [6.757, 9.357, 22.22], [8.004, 4.261, 19.481], [5.643, 7.606, 21.93], [9.419, 4.106, 23.324], [8.125, 9.36, 23.696], [8.723, 7.301, 19.781], [2.916, 4.108, 21.736], [0.066, 5.858, 23.745], [2.402, 3.448, 14.756], [1.592, 7.939, 17.789], [5.724, 8.984, 16.372], [7.883, 6.596, 15.549], [0.404, 9.937, 17.775], [8.633, 3.758, 14.77], [6.515, 3.664, 15.069], [9.722, 5.586, 20.151], [6.134, 7.522, 14.843], [5.293, 5.459, 15.661], [0.344, 3.759, 13.987], [3.387, 2.048, 12.195], [7.334, 9.424, 14.042], [0.998, 0.029, 15.612], [3.476, 5.225, 14.003], [7.552, 10.48, 16.196], [0.067, 2.965, 9.921], [4.463, 0.185, 14.164]]}, "structure_after_r2SCAN": {"cell_angstrom": [10.5, 10.5, 29.0], "elements": "O O O O O O O O O Si O O Si Si O Si Si Si O O O O O O O Si O O O O O Si O O O O O O O O O O Si Si Si O Si O O O Si O O O Si Si O O Si Si Si O Si O Si Si O O Si O Si Si O Hf O O O O O O O Hf Hf O O O Hf Hf O Hf O O O Hf Hf O Hf O O O Hf O O O O O O Hf O O O O Hf O O Hf O Hf Hf O O O O Hf O Hf O O O O O Hf O Hf Hf O Hf Hf O Hf O Hf O O O O O O Eu O Eu O Eu O Eu O O O Eu Eu Rb Rb", "tags": "100100010010101110101101110110001101111000110010000000101110111110110000222121121221112121122211111112121211212221111122122112111222221221222122111111111111111111", "positions_angstrom": [[1.792, 1.072, 10.485], [7.977, 2.748, 6.88], [0.426, 9.484, 7.462], [2.177, -0.072, 12.925], [2.584, 2.646, 5.752], [4.185, 0.449, 6.213], [9.515, 9.741, 5.275], [1.598, 5.551, 9.897], [2.039, 4.202, 7.778], [7.746, 1.691, 8.075], [1.498, 8.132, 14.112], [6.371, 1.012, 7.618], [2.775, 0.523, 9.306], [0.568, 9.525, 5.835], [5.106, 4.009, 13.166], [5.27, 5.033, 9.69], [1.574, 6.343, 11.329], [9.56, 9.828, 8.25], [6.465, 10.347, 10.086], [1.297, 8.131, 5.338], [8.657, 6.385, 10.012], [4.315, 0.957, 9.656], [8.597, 4.931, 5.638], [8.436, 8.37, 11.848], [7.636, 2.154, 9.646], [2.082, 1.325, 12.079], [0.085, 3.268, 6.25], [10.072, 8.364, 16.714], [5.577, 6.263, 10.696], [8.351, 9.051, 7.494], [9.152, 0.88, 8.08], [5.559, 10.349, 6.871], [10.122, 9.866, 13.209], [0.306, 7.335, 11.236], [2.138, 6.81, 7.514], [3.072, 9.459, 9.377], [9.626, 9.06, 9.674], [6.164, 1.962, 11.86], [1.48, 5.345, 12.59], [9.245, 4.48, 8.222], [2.243, 1.184, 7.904], [7.773, 6.522, 7.589], [9.353, 7.766, 10.64], [4.666, 7.36, 11.491], [9.147, 3.828, 6.714], [1.614, 5.299, 5.455], [4.872, 2.949, 11.948], [8.038, 7.598, 5.252], [1.598, 0.23, 5.502], [6.657, 4.666, 8.849], [1.607, 3.85, 6.26], [4.051, 5.562, 8.772], [10.165, 6.702, 6.618], [6.602, 9.758, 5.731], [7.086, 1.106, 10.819], [1.216, 6.734, 6.179], [0.868, 2.215, 12.598], [5.027, 7.216, 13.057], [4.864, 9.838, 9.638], [2.69, 1.112, 6.335], [8.661, 7.554, 16.682], [3.077, 6.939, 11.508], [8.603, 9.794, 12.673], [4.891, 8.809, 10.934], [1.069, 9.699, 13.918], [8.066, 5.465, 8.77], [4.741, 3.766, 10.543], [8.375, 0.592, 11.692], [8.619, 6.443, 6.216], [5.19, 9.317, 8.103], [2.451, 5.576, 8.526], [8.099, 9.102, 5.882], [5.9, 4.865, 21.733], [4.431, 8.366, 23.12], [3.135, 3.118, 23.495], [4.667, 7.664, 18.357], [5.577, 10.115, 23.546], [7.327, 6.767, 19.94], [1.781, 3.093, 19.917], [8.43, 4.867, 21.543], [7.439, 3.007, 19.698], [7.017, 6.615, 22.024], [1.766, 3.118, 22.02], [4.647, 2.515, 19.231], [9.679, 9.966, 19.42], [4.453, 3.809, 16.75], [1.768, 10.117, 22.018], [4.501, 5.827, 17.346], [0.328, 3.115, 23.547], [3.114, 1.429, 19.47], [7.146, 9.888, 19.905], [3.136, 10.12, 23.493], [3.134, 6.621, 23.494], [4.43, 1.365, 23.123], [5.899, 9.397, 18.285], [3.153, 6.589, 15.847], [1.05, 5.005, 19.478], [6.275, 2.19, 15.744], [2.341, 5.006, 17.892], [0.334, 5.786, 15.769], [8.299, 1.016, 19.317], [3.181, 8.367, 21.536], [9.914, 4.168, 18.638], [5.575, 6.614, 23.546], [8.678, 6.15, 17.504], [8.385, 6.618, 23.499], [5.975, 5.006, 18.492], [5.981, 2.944, 17.88], [0.65, 4.868, 21.734], [6.675, 0.924, 18.036], [0.652, 8.368, 21.733], [0.329, 10.117, 23.546], [9.681, 8.367, 23.126], [2.413, 1.553, 17.552], [0.479, 3.072, 16.177], [1.345, 7.46, 15.988], [7.777, 8.499, 17.728], [2.391, 3.386, 16.71], [4.429, 4.864, 23.124], [8.431, 1.367, 21.541], [9.2, 1.137, 17.512], [8.387, 3.119, 23.5], [8.432, 8.366, 21.541], [9.552, 4.392, 16.607], [2.09, 6.715, 19.932], [7.018, 3.117, 22.026], [1.89, 10.164, 19.841], [7.7, 3.848, 17.158], [4.27, 10.168, 19.087], [3.18, 1.367, 21.537], [5.902, 1.367, 21.733], [9.683, 1.365, 23.124], [0.652, 1.367, 21.729], [1.766, 6.618, 22.02], [2.978, 8.458, 19.35], [5.577, 3.116, 23.55], [7.018, 10.116, 22.023], [7.968, 5.008, 19.191], [5.904, 8.366, 21.732], [9.68, 4.866, 23.127], [8.386, 10.119, 23.498], [8.888, 8.114, 19.611], [3.178, 4.867, 21.539], [0.328, 6.617, 23.548], [2.586, 3.787, 14.784], [1.998, 8.501, 17.629], [5.828, 9.643, 16.271], [8.109, 7.312, 15.206], [0.638, 10.446, 17.618], [8.834, 4.023, 14.686], [6.653, 4.16, 14.927], [10.032, 6.517, 19.718], [6.188, 8.094, 14.72], [5.617, 6.031, 15.684], [0.489, 3.846, 13.955], [3.531, 2.076, 12.261], [7.549, 9.866, 13.909], [1.112, -0.159, 15.388], [3.501, 5.621, 13.87], [7.662, 11.088, 15.954], [-0.036, 2.964, 10.094], [3.899, 0.835, 15.028]]}, "run_times": ["melt and quench of 2 cells with the learned potential PET-MAD, 64 runs (162 atoms): 2,958 to 5,435 s each on 4 vCPUs (AMD EPYC, Intel Xeon).", "r²SCAN relaxation in VASP, 127 runs (162 atoms): 1,085 to 6,194 s each on 16 vCPUs (AMD EPYC, Intel Xeon).", "HSE06 single point in VASP, 4 runs (162 atoms): 1,265 to 1,934 s each on 16 vCPUs (AMD EPYC, Intel Xeon)."]}